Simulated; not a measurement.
{"formula": "BaAuGa", "space_group": "P2_13", "property": "orbital make-up of the electronic states", "method": {"name": "r²SCAN, with Löwdin's projections of the states", "program": "our DFT code", "known_error": "In our tests on 61 crystals, our DFT code and VASP agreed within 0.05 eV on a centre and 1 point on a share nine times in ten, but another choice of orbitals often changes a share by 10 to 60% of itself, and typically moves a centre by 0.1 eV, or by 0.3 for an early metal's d and 0.7 for a metal's p."}, "notes": ["Our DFT code projects the states on free atoms' orbitals, made orthogonal by Löwdin's method, and our own script averages over energy, so counts and shares are approximate.", "A shell's centre is the mean energy of the middle 80% of its filled states, over all its element's atoms, and its marks are the means around their 10% and 90% points. Its count includes its share of the bonds, so a formally empty shell has one too.", "Energies are from the Fermi level, and states are counted down to −12 eV, or −17 for Ba 5p, Ga 4s and Ga 4p. A shell may have gaps between its marks, so its centre is a mean and needn't be a level. Weight in a distant band can pull a mark far out, and the centre too.", "Densities of states are of both spins, and are converged to about 5%, except beside narrow peaks and in dips. Those at the Fermi level are averaged over about 0.1 eV, so beside a steep edge they take in its tail.", "The rest of the states lies in shells that aren't named, such as most elements' outer s, or in no orbital, as between the atoms. Most metals' empty p shells aren't projected on, so their neighbours' counts and shares take in part of that weight.", "The empty d shell of Ba is projected on for the shares, and not for the counts.", "The d shell of Ba is wide enough to take in part of the neighbours' states, so its weight at the Fermi level can be too high.", "These states are calculated without spin–orbit coupling, which would split Au 5d and Ba 5p."], "values": {"filled_shells": {"Ba 5p": {"electrons_per_atom": 6.0, "centre_eV": -14.06, "lower_mark_eV": -14.3, "upper_mark_eV": -13.9}, "Au 5d": {"electrons_per_atom": 9.6, "centre_eV": -4.92, "lower_mark_eV": -5.7, "upper_mark_eV": -4.3}, "Ga 4s": {"electrons_per_atom": 1.6, "centre_eV": -6.09, "lower_mark_eV": -8.0, "upper_mark_eV": -1.8}, "Ga 4p": {"electrons_per_atom": 2.8, "centre_eV": -2.15, "lower_mark_eV": -6.1, "upper_mark_eV": -0.3}}, "states_at_the_fermi_level_per_eV_per_atom": 0.23, "mean_states_per_eV_per_atom_in_ranges_from_the_fermi_level": {"−1.5 to 0 eV": 0.51, "−0.3 to 0 eV": 0.47, "0 to 0.3 eV": 0.17, "0 to 1.5 eV": 0.58}, "shares_at_the_fermi_level_percent": {"Ga 4p": 42, "Ba 5d": 41, "Au 5d": 5, "Ga 4s": 2, "the rest": 9}, "states_at_the_fermi_level_per_eV_per_atom_of_its_element": {"Ba 5d": 0.28, "Au 5d": 0.036, "Ga 4s": 0.014, "Ga 4p": 0.29}}, "structure": {"cell": {"a": 6.97}, "sites": [["Ba", "4a", 0.113, 0.113, 0.113], ["Au", "4a", 0.8362, 0.8362, 0.8362], ["Ga", "4a", 0.4122, 0.4122, 0.4122]], "relaxed_in": "r²SCAN", "starting_structure": "a calculated one from the Materials Cloud three-dimensional crystals database, as copied in the data set Massive Atomic Diversity"}, "ground_state": {"method": "r²SCAN", "program": "our DFT code", "energy_above_hull_meV_per_atom": 0, "magnetic_order": "none"}, "notes_on_the_results": {"notes": ["Within 1.5 eV of the Fermi level the density of states, per eV and atom and averaged over about 0.1 eV, is highest (1.14) at +1.00 eV. Within 1.5 eV of the Fermi level it is lowest (0.16) at +0.20 eV."]}, "run_times": {"this_property": ["Our DFT code, r²SCAN single point with density of states, 2 runs (12 atoms, 5×5×5 k-mesh, 10×10×10 k-mesh for the density of states): 39 to 40 s each on 16 vCPUs (Intel Xeon).", "Of these, the runs added for the analysis of the shells used 10 vCPU-minutes.", "Of these, the runs added for the analysis of the Fermi level used 11 vCPU-minutes."]}}